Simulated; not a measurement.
{"formula": "Sr2CaAlSi2", "space_group": "Ibam", "property": "magnetic ground state among collinear orders", "method": {"name": "r²SCAN", "program": "dft", "known_error": "On metals with no moment on V to Ni or in an f shell in our tests, it told rightly whether a magnet has a net moment or is an antiferromagnet in 4 of 7, gave moments to 7 of 18 that have no magnetic order, and made weak magnets' moments several times too large. Its competing phases and elements may have used any of our builds. Put on one zero, their energies agreed within 0.13 meV per atom in nine of ten, but about one magnetic run in fifty ended in another state."}, "notes": ["The moments are spins alone, and a site's is that within a sphere whose radius is about 0.4 of its atom's shortest bond.", "The polarisation is averaged over about 0.1 eV."], "caution": "Some of these results are doubtful; see the notes after them.", "values": {"magnetic_order": "ferromagnetic", "kind_of_order_is_decided_in_this_method": false, "net_moment_μB_per_formula_unit": 0.71, "magnetisation_T": 0.049, "site_moments_μB": {"Sr": 0.05, "Ca": 0.05, "Al": 0.03}, "spin_polarisation_at_fermi_level_percent": 16, "list_of_orders": [{"order": "parallel spins", "energy_meV_per_magnetic_atom": 0}, {"order": "no moments", "energy_meV_per_magnetic_atom": 4.7}]}, "structure": {"cell": {"a": 7.472, "b": 13.761, "c": 6.649}, "sites": [["Sr", "8j", 0.1773, 0.3188, 0], ["Ca", "4a", 0, 0, 0.25], ["Al", "4b", 0.5, 0, 0.25], ["Si", "8j", 0.209, 0.5916, 0]], "relaxed_in": "r²SCAN", "starting_structure": "a calculated one from the Alexandria database"}, "ground_state": {"method": "r²SCAN", "program": "dft", "energy_above_hull_meV_per_atom": 122}, "notes_on_the_results": {"notes": ["By their coarse meshes of k-points, the list's energies can be several meV off.", "The magnetic order is undecided, since a rougher run with opposed spins, which are slight within the atomic spheres, ended near or below parallel spins and wasn't followed up. The values are for the lowest of the other states. DFT often gives a metal weak moments that the real one lacks, so this one's may not be real.", "No state is clearly lower than this one, of those found from seven collinear starts. The list's distances and energies, per Sr or Ca or Al atom, are from rougher runs with fewer k-points, on the structure relaxed from parallel spins. With the two compared states relaxed and with the full k-points, the best other state lies 4.2 meV per Sr or Ca or Al atom higher. Most of the moment lies outside the spheres of the atoms that count as magnetic, so these energies aren't couplings between those atoms' spins. One rougher run, whose opposed spins are slight within the atomic spheres, ended 1.7 meV per Sr or Ca or Al atom above parallel spins, and isn't counted among the other states. So parallel spins may lead by less or not at all."]}}